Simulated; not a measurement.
{"formula": "LuAg3Cl6", "space_group": "R-3", "property": "orbital make-up of the electronic states", "method": {"name": "r²SCAN+rVV10, with Löwdin's projections of the states", "program": "our DFT code", "known_error": "In our tests on 61 crystals, our DFT code and VASP agreed within 0.05 eV on a centre and 1 point on a share nine times in ten, but another choice of orbitals often changes a share by 10 to 60% of itself, and typically moves a centre by 0.1 eV, or by 0.3 for an early metal's d and 0.7 for a metal's p."}, "notes": ["Our DFT code projects the states on free atoms' orbitals, made orthogonal by Löwdin's method, and our own script averages over energy, so counts and shares are approximate.", "A shell's centre is the mean energy of the middle 80% of its filled states, over all its element's atoms, and its marks are the means around their 10% and 90% points. Its count includes its share of the bonds, so a formally empty shell has one too.", "Energies are from the valence-band top, and states are counted down to −12 eV, or −17 for Lu 5d and Cl 3p. A shell may have gaps between its marks, so its centre is a mean and needn't be a level. Weight in a distant band can pull a mark far out, and the centre too.", "The shares of the highest filled and the lowest empty state are means over any states that are degenerate with them. Those within 0.3 eV can differ, since a flatter band nearby can outweigh that state.", "The d shell of Lu is wide enough to take in part of the neighbours' states, so its weight in the filled states can be too high.", "r²SCAN puts Lu's filled 4f levels too high, so their centre is too shallow.", "These states are calculated without spin–orbit coupling, which would split Lu 4f.", "The remaining notes are on the crystal's structure and ground state.", "r²SCAN+rVV10 puts Cu's and Ag's filled d levels too high, so such a compound's gap is typically 1 to 2 eV too narrow, and can close."], "caution": "Some of these results are doubtful; see the notes after them.", "values": {"filled_shells": {"Ag 4d": {"electrons_per_atom": 9.9, "centre_eV": -1.6, "lower_mark_eV": -3.4, "upper_mark_eV": -0.4}, "Lu 5d": {"electrons_per_atom": 1.8, "centre_eV": null, "lower_mark_eV": null, "upper_mark_eV": -1.0}, "Lu 4f": {"electrons_per_atom": 14.0, "centre_eV": -3.81, "lower_mark_eV": -4.0, "upper_mark_eV": -3.5}, "Cl 3p": {"electrons_per_atom": 5.5, "centre_eV": -2.79, "lower_mark_eV": -4.2, "upper_mark_eV": -0.6}}, "shares_within_0.3_eV_of_the_valence_band_top_percent": {"Ag 4d": 52, "Cl 3p": 45, "Lu 5d": 1, "the rest": 2}, "shares_within_0.3_eV_of_the_conduction_band_bottom_percent": {"Cl 3p": 6, "the rest": 93}, "shares_of_the_highest_filled_state_percent": {"Ag 4d": 50, "Cl 3p": 49, "Lu 4f": 1, "the rest": 1}, "shares_of_the_lowest_empty_state_percent": {"Cl 3p": 3, "the rest": 96}}, "structure": {"cell": {"a": 6.798, "c": 18.02}, "sites": [["Ag", "3a", 0, 0, 0], ["Ag", "6c", 0, 0, 0.3014], ["Lu", "3b", 0, 0, 0.5], ["Cl", "18f", 0.019, 0.3181, 0.5831]], "relaxed_in": "r²SCAN+rVV10", "starting_structure": "a calculated one from the Alexandria database"}, "ground_state": {"method": "r²SCAN+rVV10", "program": "our DFT code", "energy_above_hull_meV_per_atom": 18, "magnetic_order": "none"}, "notes_on_the_results": {"notes": ["Part of Lu 5d lies far down, among the s bands, which pull its lower mark down to −14.8 eV, and can pull its centre too, which comes out at −5.18 eV, so neither is given as a value.", "The rest of the states lies in shells that aren't named, such as most elements' outer s, or in no orbital, as between the atoms. At the conduction-band bottom it is so large that the named shells are a poor description. Most metals' empty p shells aren't projected on, so their neighbours' counts and shares take in part of that weight."]}, "run_times": {"this_property": ["Our DFT code, r²SCAN+rVV10 single point with density of states (10 atoms, 5×5×5 k-mesh, 10×10×10 k-mesh for the density of states): 20 s on 16 vCPUs (Intel Xeon)."]}}